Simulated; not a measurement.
{"formula": "PdAuSe4", "space_group": "P2/m", "property": "surface energy and work function", "of": {"face": "(1 0 -1)", "termination": "half a plane of Pd, with Se at 0.46 Å beneath it as cut"}, "method": {"name": "r²SCAN on a slab", "program": "dft", "known_error": "In our r²SCAN tests, work functions were 0.2 eV too low on average and up to 0.7 (37 faces of 16 crystals), and five elements' mean surface energies within 21% of measurement; compounds' are untested."}, "notes": ["The surface stress is rough: in our test on one face of a metal, it went from 0.8 to 1.9 N/m with the mesh and the thickness.", "The cut leaves half of one plane on each side, and a face that ends in a whole plane can have very different values.", "The cut breaks 9.1 Pd–Se (2.54 to 2.58 Å) bonds per nm², for the two new faces together.", "The slab is bare and stoichiometric. A learned potential (PET-OMat) chose its cut and starting positions, from which r²SCAN relaxed it. A reconstruction may have been missed, and no other thickness was tried.", "The values leave out spin–orbit coupling."], "caution": "Some of these results are doubtful; see the notes after them.", "values": {"surface_energy_J_per_m2": 0.35, "work_function_eV": 5.38, "tensile_surface_stress_averaged_over_directions_N_per_m": -0.3, "outer_atoms_move_out_from_slab_middle_A": {"Pd": -2.33}}, "structure": {"cell": {"a": 4.983, "b": 3.775, "c": 7.233, "beta": 90.93}, "sites": [["Pd", "1a", 0, 0, 0], ["Au", "1f", 0, 0.5, 0.5], ["Se", "2m", 0.21, 0, 0.3225], ["Se", "2n", 0.316, 0.5, 0.8959]], "relaxed_in": "r²SCAN", "starting_structure": "a guess, made by putting other elements into another crystal's structure, and relaxing or resizing it with learned potentials", "slab": {"atoms": 48, "thickness_A": 16.5, "surface_cell": {"a": 7.55, "b": 8.72, "gamma": 90.0}}}, "ground_state": {"method": "r²SCAN", "program": "dft", "energy_above_hull_meV_per_atom": 3, "magnetic_order": "none"}, "notes_on_the_results": {"notes": ["Relaxing forms new Pd–Se bonds of 2.45 Å in place of severed ones.", "It moves Pd atoms by up to 2.4 Å, so the values are of a face that has rearranged, and may no longer end as it was cut.", "The atoms of so soft a crystal can stay where the learned potential left them, with forces under the limit, so the outer atoms' moves are unsure."]}, "run_times": {"this_property": ["The learned potential PET-OMat, first guess at the structure, which DFT may not use (6 atoms): 8 s on 4 vCPUs (AMD EPYC).", "The learned potential PET-OMat, screening and relaxations of candidate slabs, 3 runs (at most 112 atoms): from 24 s (1 face) to 3.6 min (12 faces) on 16 vCPUs, summing to 4.6 min.", "r²SCAN relaxation in a fixed cell, 3 runs (cell with vacuum): from 29 s (18 atoms, 50 k-points, 5 steps) to 2.2 min (48 atoms, 25 k-points, 6 steps) on 16 vCPUs (Intel Xeon), summing to 3.4 min.", "r²SCAN single point, 6 runs: from 23 s (6 atoms, 1,680 k-points) to 2.6 min (48 atoms, 56 k-points, cell with vacuum) on 16 vCPUs (Intel Xeon), summing to 5.5 min.", "Together these used 3.6 vCPU-hours.", "These runs were for 3 cuts of its faces together."]}}